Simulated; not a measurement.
{"formula": "Cu2Mn2O7", "space_group": "Fdd2", "property": "magnetic ordering temperature, exchange couplings and magnons", "method": {"name": "r²SCAN linear response, with a classical Monte Carlo", "program": "The DFT code and UppASD 6.0.2"}, "notes": ["These values belong to the calculated collinear order, which may well not be the real one, and another order would have others.", "The spins are turned slightly, with all the electrons free to relax, and the energy is mapped on E = −Σ J e·e over pairs of unit vectors, so a positive J favours parallel spins.", "The response leaves out the U with which the crystal was relaxed.", "The model leaves out anisotropy, which can hold a collinear order against a small gain.", "The Curie–Weiss temperature is much rougher than an ordering temperature, and can have the wrong sign where couplings compete.", "A coupling's neighbours are the number of such pairs that an atom of its first site has, on average.", "An element's sites are numbered as they come in the structure.", "The remaining notes are on the crystal's structure and ground state.", "A non-collinear magnetic order, of which none was calculated, may be lower.", "In our tests on ten oxides and oxychlorides of divalent Cu, the gap in r²SCAN with a U missed measured ones by 0.4 eV on average, and was from 1.0 too narrow to 0.4 too wide.", "r²SCAN+U can choose the wrong magnetic order, or give one to a crystal that really has none.", "Where Cu is beyond divalent, the gap and the moments can be false: r²SCAN with a U gave both to LaCuO₃, whose films are paramagnetic metals (Wang et al., arXiv:2504.07369, 2025)."], "caution": "Some of these results are doubtful; see the notes after them.", "values": {"curie_temperature_K": null, "mean_field_temperature_K": null, "curie_weiss_temperature_K": -304, "model_keeps_the_order": false, "magnon_bandwidth_meV": null, "mean_spins_with_what_they_induce_μB": {"Cu": 0.75, "Mn": 1.75}, "chief_couplings": [{"pair": "Cu–Cu", "distance_Å": 3.13, "neighbours": 2, "spins": "parallel", "J_meV": -1.8}, {"pair": "Cu–Cu", "distance_Å": 3.59, "neighbours": 1, "spins": "parallel", "J_meV": -0.12}, {"pair": "Cu–Cu", "distance_Å": 5.2, "neighbours": 2, "spins": "parallel", "J_meV": 4.2}, {"pair": "Mn–Mn", "distance_Å": 3.2, "neighbours": 1, "spins": "parallel", "J_meV": -12.2}, {"pair": "Mn–Mn", "distance_Å": 4.18, "neighbours": 2, "spins": "parallel", "J_meV": 3.6}, {"pair": "Cu–Mn", "distance_Å": 3.22, "neighbours": 1, "spins": "opposed", "J_meV": -37.5}, {"pair": "Cu–Mn", "distance_Å": 3.22, "neighbours": 1, "spins": "opposed", "J_meV": -18.1}, {"pair": "Cu–Mn", "distance_Å": 3.37, "neighbours": 1, "spins": "opposed", "J_meV": -47.1}, {"pair": "Cu–Mn", "distance_Å": 3.37, "neighbours": 1, "spins": "opposed", "J_meV": 4.1}, {"pair": "Cu–Mn", "distance_Å": 3.6, "neighbours": 1, "spins": "opposed", "J_meV": -1.5}, {"pair": "Cu–Mn", "distance_Å": 3.78, "neighbours": 1, "spins": "opposed", "J_meV": -2.2}, {"pair": "Cu–Mn", "distance_Å": 4.46, "neighbours": 1, "spins": "opposed", "J_meV": 2.5}]}, "structure": {"cell": {"a": 7.986, "b": 20.186, "c": 6.444}, "sites": [["Cu", "16b", 0.0953, 0.0805, 0], ["Mn", "16b", 0.1004, 0.3027, 0.7388], ["O", "8a", 0, 0, 0.3797], ["O", "16b", 0.0692, 0.2424, 0.2692], ["O", "16b", 0.0893, 0.3554, 0.5285], ["O", "16b", 0.0664, 0.0861, 0.7019]], "relaxed_in": "r²SCAN+U (U = 3 eV on Cu and 1.7 eV on Mn)", "starting_structure": "a guess, made by putting other elements into another crystal's structure, and relaxing or resizing it with learned potentials"}, "ground_state": {"method": "r²SCAN+U", "program": "dft", "energy_above_hull_meV_per_atom": 228, "magnetic_order": "ferrimagnetic"}, "notes_on_the_results": {"notes": ["In this calculation it is an insulator, with a gap of 0.34 eV. That is judged on a k-mesh, between whose points so narrow a gap may close. The moment on O3 (0.10 μB) counts as induced, and not as a spin. Induced moments are by Hirshfeld's partitioning.", "All of one atom's couplings add up to: Cu +105, Mn +97.4 meV. In such a sum each counts as positive where it favours this order. The model fades them out between 7 and 14 Å, and each sum is of the faded ones, though the chief couplings are given whole. In the model, parallel spins lie 103 meV per spin above this order, with the structure held.", "Cooled in UppASD, the model ends in a spiral or canted state, 2.6 meV per spin below this order. That gain is 4.9% of the cooled state's energy. In that state the Mn–Mn pairs at 3.20 Å that are parallel in this order have a mean cosine of −0.71, and the Cu–Mn pairs at 3.22 Å that are opposed in this order have a mean cosine of −0.89.", "In a classical Monte Carlo (UppASD) the cooled state orders at 160 K, against 411 K in mean field. Since that state isn't the collinear order that was calculated, neither of its temperatures is given as a value. Couplings from small turns may not hold so far from the calculated order, so they suggest only that turning some spins would lower it. In a ferrimagnet the Curie–Weiss temperature describes only the susceptibility far above the transition, and says little about the transition itself.", "The response is on a k-mesh of 135 points, with a smearing of 0.05 eV.", "With the same couplings, quantum spins that all had one S would have mean-field and Curie–Weiss temperatures (S + 1)/S times as large as these classical ones. But the model's moments differ in size, and if the real spins do too, no such factor holds.", "For Cr, Mn, Fe and Ni, r²SCAN's couplings are usually too strong (judging by Alaei et al., arXiv:2504.15764). Classical spins order too low, which partly hides that in the temperature.", "On Cu, r²SCAN's magnons are probably too high, as Sr₂CuO₂Cl₂'s are by nearly half."]}, "run_times": {"this_property": ["r²SCAN single point (22 atoms, 72 k-points, spin-polarised, light settings): 68 s on 4 vCPUs (AMD EPYC).", "r²SCAN single point with exchange couplings (22 atoms, 135 k-points, spin-polarised): 4.5 min on 16 vCPUs (Intel Xeon).", "UppASD, classical Heisenberg Monte Carlo temperature scan with the model's ground state (8 spins and 1,432 couplings per cell, supercells of some thousands of spins): 4.0 min on 2 vCPUs (AMD EPYC).", "Together these used 85 vCPU-minutes."]}}